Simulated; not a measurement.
{"formula": "K2MnU3O11", "space_group": "R-3c", "property": "magnetic ordering temperature, exchange couplings and magnons", "method": {"name": "r²SCAN+U (U = 1.7 eV on Mn and 1 eV on uranium) fit to collinear orders' energies, with a classical Monte Carlo", "program": "The DFT code and UppASD 6.0.2", "known_error": "On oxides and fluorides with a U it was mostly too low, and came within a quarter of the measured ordering temperature for 7 of 9 in our first test but only 1 of 11 in a second, where it gave 0.1 to 2 times the measured one, and it was far too high for a ferromagnetic iodide."}, "notes": ["The couplings are from the energies of collinear orders, with the relaxed crystal held. 9 runs were made, in cells of up to 68 atoms. The k-meshes have 12 to 25 points.", "The Curie–Weiss temperature is much rougher than an ordering temperature, and can have the wrong sign where couplings compete.", "A coupling's neighbours are the number of such pairs that an atom of its first site has, on average.", "With the same couplings, quantum spins S would have mean-field and Curie–Weiss temperatures (S + 1)/S times as large as these classical ones.", "With a U the couplings and magnons may still be too strong. Classical spins order too low, which can hide that in the temperature.", "The values leave out spin–orbit coupling.", "The remaining notes are on the crystal's structure and ground state.", "In our tests on oxides of divalent Mn or Ni, the gap in r²SCAN with a U was mostly too narrow, by up to 1.8 eV.", "With spin–orbit coupling a gap in r²SCAN+U is usually too narrow, so it needn't be nearer the real one than the gap without.", "r²SCAN+U can choose the wrong magnetic order, or give one to a crystal that really has none."], "caution": "The crystal's structure or ground state is in some doubt; see the notes after the results.", "values": {"curie_temperature_K": 7.4, "mean_field_temperature_K": 10, "curie_weiss_temperature_K": 10, "model_keeps_the_order": true, "magnon_bandwidth_meV": 2.1, "spin_wave_stiffness_meV_Å2": 7.1, "exchange_stiffness_pJ_per_m": 0.06, "mean_spins_with_what_they_induce_μB": {"Mn": 5.0}, "chief_couplings": [{"pair": "Mn–Mn", "distance_Å": 6.84, "neighbours": 6, "J_meV": 0.01}, {"pair": "Mn–Mn", "distance_Å": 7.31, "neighbours": 6, "J_meV": 0.43}]}, "structure": {"cell": {"a": 6.841, "c": 36.893}, "sites": [["K", "12c", 0, 0, 0.1715], ["Mn", "6b", 0, 0, 0], ["U", "18e", 0.364, 0, 0.25], ["O", "12c", 0, 0, 0.0948], ["O", "18e", 0.7482, 0, 0.25], ["O", "36f", 0.0185, 0.2796, 0.5323]], "relaxed_in": "r²SCAN+U (U = 1.7 eV on Mn and 1 eV on uranium)", "starting_structure": "a measured one from the Crystallography Open Database"}, "ground_state": {"method": "r²SCAN+U", "program": "dft", "energy_above_hull_meV_per_atom": 0, "magnetic_order": "ferromagnetic"}, "notes_on_the_results": {"notes": ["They are fitted to E = −Σ J e·e over pairs of unit vectors, so a positive J favours parallel spins. There are 2 couplings, out to 7.3 Å, which take in those of longer bonds. The fit misses the energies by 0.01 meV per spin, where those energies span 2.6 meV per spin.", "All of one atom's couplings add up to: Mn +2.65 meV.", "In the model this order is stable against every small turn, so no spiral, canting or other order lies lower.", "The magnons are from linear spin-wave theory without anisotropy. Their stiffness is the geometric mean of three principal values that run from 4.3 to 20 meV Å².", "The remaining notes are on the crystal's structure and ground state.", "The ground state's band edges weren't searched for again with spin–orbit coupling, so its gap with that may be too wide."]}, "run_times": {"this_property": ["r²SCAN+U single point, 8 runs (spin-polarised): from 26 s (34 atoms, 25 k-points) to 1.9 min (68 atoms, 12 k-points) on 16 vCPUs (AMD EPYC), summing to 11 min.", "r²SCAN+U single point (34 atoms, 25 k-points, spin-polarised): 70 s on 4 vCPUs (AMD EPYC).", "UppASD, classical Heisenberg Monte Carlo temperature scan with the model's ground state and spin waves (2 spins and 12 couplings per cell, supercells of some thousands of spins): 19 s on 16 vCPUs (AMD EPYC).", "Together these used 3.1 vCPU-hours."]}}